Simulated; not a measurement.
{"material": "A free film of polar orthorhombic (Pca2₁) HfO2 with (001) faces, 4 layers of cations thick, at its crystal's own lattice, with 2 × (H2O taken up) on each face of the cell, with 1 × (H⁺ taken off on the polarisation's positive face and H⁺ added on its negative one) in the cell", "series": ["A free film of polar orthorhombic (Pca2₁) HfO2 with (001) faces, at its crystal's own lattice, with 2 × (H2O taken up) on each face of the cell, with 1 × (H⁺ taken off on the polarisation's positive face and H⁺ added on its negative one) in the cell. What changes is the thickness.", "A free film of a compound in the phase polar orthorhombic (Pca2₁) with (001) faces, 4 layers of cations thick, at its crystal's own lattice, with 2 × (H2O taken up) on each face of the cell, with 1 × (H⁺ taken off on the polarisation's positive face and H⁺ added on its negative one) in the cell. What changes is the compound.", "A free film of polar orthorhombic (Pca2₁) HfO2 with (001) faces, 4 layers of cations thick, at its crystal's own lattice, with 2 × (H2O taken up) on each face of the cell. What changes is what cancels the polarisation's bound charge."], "method": "Plane-wave PAW DFT in VASP 6.6.1, with static nuclei and a 600 eV cutoff, on a neutral periodic film of Hf8O20H8 with 14 Å of vacuum and a dipole correction. It was cut from the crystal's r²SCAN+rVV10 structure (indexed on a cell of 5.225, 5.015 and 5.038 Å at 90.0°, 90.0° and 90.0°), with a face of 5.015 × 5.225 Å at 90.0°. Energies are on a 2×2 k-mesh that is shifted off Γ. Levels are on a 2×2 one with Γ, which can miss a band's edge, and so are HSE06's energies, as differences from r²SCAN+rVV10's. One-shot HSE06 is HSE06's energy and levels on r²SCAN+rVV10's orbitals, without self-consistency. There is no vibrational energy, substrate or electrode. The learned potential PET-MAD, with an electrostatic term of ours, relaxed 1086 arrangements of a face on 1 cut of the crystal, with the inside held, and then 43 whole films. It also relaxed 1 start made from the forms that like films take at another thickness or strain, in a smaller cell or in a like compound. With steps from PET-MAD, r²SCAN+rVV10 relaxed 3 structures, and this is the lowest that keeps the phase. The others ended +0.02 and +0.03 eV from it. No larger cell was searched, and no other phase unless this film or a like one fell into it. Every atom was free, with no symmetry. The other functionals' values are single points on that structure and on its crystal's. By our own marks, a film keeps its phase if at most a twentieth of its middle layers' bonds break, as few are new, and as vectors they lie within 0.35 Å of the crystal's on average. A bond that moves by over 1.2 Å counts as broken.", "known_errors": ["We have no measured energy for this sort of ending.", "The crystals' ionisation energies in HSE06, one-shot or self-consistent, against 9 from photoemission on oxides and GaN: 7% off on average (our mark is 10%), and 3 are too large in size; the changes between them are 71% off (mark 50%), and 24 of 27 go the right way. This missed our marks.", "A search with twice the effort, from another seed, found a lower form, by over 0.02 J/m², in 3 of 34 films with an ending or moved ions that keep their phase. The largest gain was 0.09 J/m², or 8% of their mean surface energy.", "The records give the forms so found, but a film with no such start may have missed as much.", "With hydrogen on the faces, the levels depend on which of several nearly tied arrangements is lowest. In 33 of our first 94 watered films with several forms, those within 0.1 eV of each other differed by over 0.5 eV in the vacuum's step, and by up to 1.9 eV, or 30% of an ionisation energy.", "In PBEsol, Quantum ESPRESSO's energies for each area differ from VASP's by 1.1% on average, in 82 of our bare films.", "On average over the 348 of our bare HfO2 films that had both, one-shot HSE06 differs from self-consistent HSE06 by 0.3% in the energy for each area, +0.05 eV (+0.6%) in the ionisation energy and +0.13 eV (+2.5%) in the gap.", "Another code, our DFT code, with its own PAW files, puts the polar, antipolar and tetragonal crystals' r²SCAN+rVV10 energies over the monoclinic's within 2.1 meV per cation of VASP's, and within 3.5%."], "doubts": ["Some of these results are doubtful; see the notes after them."], "thickness_at_the_crystal's_density_nm": 1.01, "r²SCAN+rVV10_phase": "Of the 42 bonds that its middle has as cut, it has broken 0, and it has made 0 new. As vectors they lie 0.06 Å from the crystal's. The coordination there is 6.8. So it keeps its phase.", "energies": {"about": "The film's energy over that of its crystal and the gases, for the area of its two faces, so it's their mean. The cell takes up 4 H2O, as free molecules at 0 K.", "surface_energy_J_per_m2": {"r²SCAN+rVV10": -0.183, "r²SCAN": -0.226, "PBEsol": -0.292, "LDA": -0.624, "one-shot HSE06": -0.098, "HSE06": -0.103}, "the_compound's_usual_phase": "monoclinic (P2₁/c)", "the_film's_energy_over_that_phase's_crystal_and_the_gases_meV_per_cation": {"r²SCAN+rVV10": -30.1, "r²SCAN": -30.7, "PBEsol": -59.4, "LDA": -206.7, "one-shot HSE06": 32.0, "HSE06": 30.4}, "its_own_crystal's_part_of_that_meV_per_cation": {"r²SCAN+rVV10": 44.8, "r²SCAN": 61.7, "PBEsol": 60.0, "LDA": 48.6, "one-shot HSE06": 71.9, "HSE06": 72.4}, "coverage": "7.63 × (H2O taken up) per nm²", "energy_of_the_change_from_the_bare_film_eV": {"for": "the whole cell", "r²SCAN+rVV10": -6.995, "r²SCAN": -6.08, "PBEsol": -6.286, "LDA": -8.633, "one-shot HSE06": -5.019, "HSE06": -5.024, "methods_agree_on_the_sign": "yes"}}, "r²SCAN+rVV10_stress": {"about": "The film's stress beyond its crystal's, as the mean of its two faces. It's positive where a face would shrink, and x is along the cell's first axis.", "surface_stress_N_per_m": {"xx": -0.06, "yy": -1.46, "xy": -0.43}}, "r²SCAN+rVV10_polarisation": {"the_crystal's_bound_charge_by_formal_charges": "0.91 e on each face of the cell (56 μC/cm²), positive on the bottom", "opposite_charge_of_the_moved_ions_e": 1, "cations'_mean_shift_against_the_anions_along_x_y_and_the_normal_A": {"in_the_crystal": [0.0, 0.0, -0.287], "in_the_film's_middle": [0.005, 0.006, -0.306]}, "about_that_shift": "The film's is the crystal's, plus the mean change in each middle cation's offset from the centre of the 8 anions that are its nearest in the unstrained crystal.", "that_shift_in_the_middle_along_the_crystal's_as_percent_of_it": 107}, "levels_eV": {"the_top's_vacuum_over_the_bottom's": {"r²SCAN+rVV10": -0.55, "r²SCAN": -0.55, "PBEsol": -0.52, "LDA": -0.52, "HSE06": -0.64}, "about_the_edges": "Against the vacuum beside each face. The film's own edges are its last filled and first empty levels, wherever in the film they lie. The crystal's edges are those of the bulk, placed by the mean potential at the middle layers' cations, so they leave out surface states and confinement.", "the_film's_own_edges": {"r²SCAN+rVV10": {"top": {"ionisation_energy": 5.47, "electron_affinity": 0.64}, "bottom": {"ionisation_energy": 6.03, "electron_affinity": 1.2}, "gap": 4.83}, "one-shot HSE06": {"top": {"ionisation_energy": 6.23, "electron_affinity": 0.65}, "bottom": {"ionisation_energy": 6.79, "electron_affinity": 1.22}, "gap": 5.58}, "HSE06": {"top": {"ionisation_energy": 6.14, "electron_affinity": 0.67}, "bottom": {"ionisation_energy": 6.78, "electron_affinity": 1.3}, "gap": 5.47}}, "the_crystal's_edges": {"r²SCAN+rVV10": {"top": {"ionisation_energy": 5.53, "electron_affinity": 0.52}, "bottom": {"ionisation_energy": 6.09, "electron_affinity": 1.08}, "gap": 5.01}, "one-shot HSE06": {"top": {"ionisation_energy": 6.28, "electron_affinity": 0.01}, "bottom": {"ionisation_energy": 6.85, "electron_affinity": 0.57}, "gap": 6.27}, "HSE06": {"top": {"ionisation_energy": 6.22, "electron_affinity": 0.04}, "bottom": {"ionisation_energy": 6.85, "electron_affinity": 0.68}, "gap": 6.18}}}, "r²SCAN+rVV10_structure": {"about": "Coordinations are Hoppe's effective ones, with their weighted bond lengths. An anion's charge is Bader's, with its hydrogens'. A face's anions are those down to 1.2 Å under its outer layer of cations.", "space_group_within_0.05_A": "P1", "its_cut_leaves_two_like_faces": false, "the_crystal": {"coordination": 6.8, "bond_A": 2.131, "bader_charge_e": 2.66, "anions": ["4 O on 3 cations at 2.10 Å, -1.32 e", "4 O on 4 cations at 2.17 Å, -1.34 e"]}, "layers_of_cations_from_the_top": {"coordination": [6.8, 6.7, 6.8, 6.8], "bond_A": [2.128, 2.132, 2.132, 2.128], "bader_charge_e": [2.67, 2.66, 2.66, 2.66]}, "spacings_between_them_A": [2.505, 2.513, 2.514], "their_changes_from_the_crystal's_percent": [-0.6, -0.2, -0.2], "each_face's_anions_and_any_foreign_ones_inside": {"top": ["2 O on 3 cations at 2.09 Å, -1.31 e", "1 O on 4 cations at 2.18 Å, -1.34 e", "1 OH on 1 cation at 2.14 Å, -0.69 e", "2 OH on 2 cations at 2.18 Å, -0.68 e", "1 OH2 on 1 cation at 2.24 Å, -0.02 e"], "bottom": ["1 O on 2 cations at 2.01 Å, -1.30 e", "3 OH on 2 cations at 2.16 Å, -0.68 e"]}, "cell_A": [[5.015, 0.0, 0.0], [0.0, 5.225, 0.0], [0.0, 0.0, 26.2]], "fractional_positions": {"H": "0.9216 0.1372 0.7333; 0.4645 0.3057 0.7200; 0.9879 0.7464 0.7145; 0.8297 0.4908 0.6998; 0.3080 0.9397 0.6975; 0.2011 0.4910 0.3100; 0.7134 0.8917 0.3028; 0.4761 0.2349 0.2667", "O": "0.0115 0.5570 0.7067; 0.9764 0.0339 0.7049; 0.5375 0.3346 0.6866; 0.4512 0.8311 0.6843; 0.9315 0.3556 0.6109; 0.0574 0.8524 0.6096; 0.4520 0.2334 0.5919; 0.5443 0.7310 0.5912; 0.0757 0.6251 0.5168; 0.9242 0.1250 0.5160; 0.5413 0.7610 0.4947; 0.4568 0.2593 0.4944; 0.9142 0.3744 0.4233; 0.0771 0.8686 0.4218; 0.5395 0.7322 0.3984; 0.4499 0.2357 0.3968; 0.9200 0.1243 0.3322; 0.0835 0.6173 0.3271; 0.5681 0.7646 0.3023; 0.4269 0.2686 0.3015", "Hf": "0.7296 0.0315 0.6382; 0.2672 0.5359 0.6366; 0.2641 0.9639 0.5419; 0.7343 0.4623 0.5416; 0.2648 0.5305 0.4464; 0.7313 0.0292 0.4453; 0.7249 0.4527 0.3502; 0.2679 0.9605 0.3496"}}, "notes_on_the_results": {"doubts": ["The bare film leaves this phase, so the energy of the change from it includes that, and is only rough. "]}, "run_times": ["a crystal's r²SCAN+rVV10 relaxation in VASP, with steps from PET-MAD (12 atoms): 430 s on 8 vCPUs (AMD EPYC).", "a search of the faces with the learned potential PET-MAD, 5 runs (24 to 36 atoms): 218 to 551 s each on 16 vCPUs (AMD EPYC, Intel Xeon).", "a film's r²SCAN+rVV10 relaxation in VASP, with steps from PET-MAD, 9 runs (24 to 36 atoms): 166 to 2,122 s each on 16 vCPUs (AMD EPYC, Intel Xeon).", "relaxations with the learned potential PET-MAD, 3 runs (24 to 36 atoms): 25 to 37 s each on 8 vCPUs (AMD EPYC).", "a film's single points in VASP, in r²SCAN+rVV10, r²SCAN, PBEsol and the LDA, with Bader's charges by critic2, 2 runs (24 to 36 atoms): 350 to 358 s each on 16 vCPUs (AMD EPYC).", "a film's one-shot HSE06 single point in VASP, after one in r²SCAN+rVV10, 2 runs (24 to 36 atoms): 233 to 234 s each on 16 vCPUs (AMD EPYC).", "a film's HSE06 single point in VASP, after one in r²SCAN+rVV10, 2 runs (24 to 36 atoms): 1,152 to 1,171 s each on 16 vCPUs (AMD EPYC).", "a crystal's single points in VASP, in r²SCAN+rVV10, r²SCAN, PBEsol and the LDA, with Bader's charges by critic2, 2 runs (12 atoms): 144 to 257 s each on 8 vCPUs (AMD EPYC).", "a crystal's one-shot HSE06 single point in VASP, after one in r²SCAN+rVV10, 3 runs (12 atoms): 109 to 135 s each on 8 vCPUs (AMD EPYC).", "a crystal's HSE06 single point in VASP, after one in r²SCAN+rVV10 (12 atoms): 427 s on 16 vCPUs (AMD EPYC).", "a crystal's HSE06 single point in VASP, after one in r²SCAN+rVV10, 2 runs (12 atoms): 583 to 599 s each on 32 vCPUs (AMD EPYC).", "a crystal's r²SCAN+rVV10 relaxation in VASP, with steps from PET-MAD (12 atoms): 473 s on 16 vCPUs (AMD EPYC).", "a crystal's single points in VASP, in r²SCAN+rVV10, r²SCAN, PBEsol and the LDA, with Bader's charges by critic2 (12 atoms): 176 s on 16 vCPUs (AMD EPYC).", "a molecule's r²SCAN+rVV10 relaxation in VASP, and its single points in the other functionals (3 atoms): 457 s on 16 vCPUs (AMD EPYC)."]}